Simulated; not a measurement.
{"formula": "CaTa2O6", "space_group": "Pnma", "property": "quasiparticle band gap", "method": {"name": "G₀W₀ from r²SCAN, without phonons or spin–orbit coupling, but for the values that name the coupling", "program": "dft", "known_error": "In our tests on 47 oxides of early transition metals, G₀W₀ from r²SCAN was nearly always too wide: by 0.3 eV on average against ten band gaps, and by 1.2 against 37 edges of absorption. With Ti, V or Cr that is probably partly because our basis is incomplete."}, "notes": ["For the gap with spin–orbit coupling, each band edge is moved as the coupling moves it in r²SCAN.", "Excitons absorb light below this gap: by some tens of meV in a covalent semiconductor, by up to several tenths of an eV in an oxide, and by 1 to 4 eV where molecular ions or separate groups, such as NO₂⁻ or VO₄³⁻, hold them.", "The DFT code gives the quasiparticle levels, and our own scripts extrapolate them in plane waves and k-points and interpolate them onto a denser mesh of k-points.", "Coordinates of k are in the reciprocal axes of the conventional cell."], "caution": "Some of these results are doubtful; see the notes after them.", "values": {"band_gap_eV": 5.57, "gap_type": "direct, or nearly so", "valence_top_at": "Γ", "conduction_bottom_at": "Γ", "least_direct_gap_eV": 5.57, "numerical_error_eV": 0.08, "quasiparticle_weight_at_valence_top": 0.76, "quasiparticle_weight_at_conduction_bottom": 0.81, "gap_between_the_same_states_in_r²SCAN_eV": 4.1, "gap_between_the_same_states_with_bare_exchange_eV": 14.3, "band_gap_with_spin_orbit_eV": 5.54, "least_direct_gap_with_spin_orbit_eV": 5.54}, "measured": ["Measured on CaTa2O6 (phase not stated): band gap 4.0 eV."], "structure": {"cell": {"a": 11.095, "b": 7.505, "c": 5.362}, "sites": [["Ca", "4c", 0.0418, 0.25, 0.0417], ["Ta", "8d", 0.1412, 0.5056, 0.5378], ["O", "4c", 0.1448, 0.25, 0.4479], ["O", "4c", 0.378, 0.25, 0.1629], ["O", "8d", 0.024, 0.5406, 0.2711], ["O", "8d", 0.2123, 0.061, 0.8702]], "relaxed_in": "r²SCAN", "starting_structure": "a measured one from the Crystallography Open Database"}, "ground_state": {"method": "r²SCAN", "program": "dft", "energy_above_hull_meV_per_atom": 0, "band_gap_eV": 4.09, "band_gap_with_spin_orbit_eV": 4.06, "magnetic_order": "none"}, "notes_on_the_results": {"notes": ["Other k-points, in another valley or along a flat band, lie so near an edge in energy that whether the gap is direct is too close to tell. Taken at face value, the valence band is about as high at a point near k = (0, 0.33, 0) as at Γ.", "On 16 k-points, with the screening and the empty bands cut off at 100 eV, G₀W₀'s gap is an unconverged 5.26 eV. Extrapolating the mesh, from 8 and 16 points, changes that by 0.00 eV. Extrapolating the basis, by runs with harder PAW files and cutoffs of up to 260 eV on a coarser mesh, and by a remainder that is fitted to higher cutoffs in small cells, changes it by +0.32 eV. The numerical error is about ±0.08 eV, mostly from the basis."]}, "run_times": {"this_property": ["G₀W₀@r²SCAN quasiparticle energies with their ground state, 3 runs (36 atoms): from 48 s (8 k-points, 1,158 bands, 100 eV screening cutoff) to 2.4 min (16 k-points, 1,158 bands, 100 eV screening cutoff) on 16 vCPUs (AMD EPYC), summing to 4.4 min.", "G₀W₀@r²SCAN quasiparticle energies with their ground state, 2 runs (36 atoms, 2 k-points): 42 s (1,158 bands, 100 eV screening cutoff) and 86 s (1,291 bands, 105 eV screening cutoff) on 4 vCPUs (AMD EPYC).", "G₀W₀@r²SCAN quasiparticle energies with their ground state (36 atoms, 2 k-points, 4,451 bands, 260 eV screening cutoff): 88 s on 60 vCPUs (AMD EPYC).", "r²SCAN single point with band energies (36 atoms, 24 k-points, bands at 2 k-points): 19 s on 4 vCPUs (AMD EPYC).", "r²SCAN+SOC single point with band energies (36 atoms, 24 k-points, with a search for the band edges over many further k-points): 46 s on 16 vCPUs (Intel Xeon).", "Together these used 3.0 vCPU-hours."]}}